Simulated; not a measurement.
{"formula": "BaMgAl", "space_group": "I4/mmm", "property": "Bader charges", "method": {"name": "r²SCAN, with Bader's analysis of the density", "program": "our DFT code", "known_error": "In our tests on over 100 crystals, our DFT code's and VASP's mean charges of an element differed by 0.01 e in the median, and by about 0.3 e at most, in perchlorates, where our DFT code's match a calculation with all the electrons."}, "notes": ["A Bader charge is not an oxidation state: in a salt it's usually smaller, and in an alloy it also counts how the atoms share the space.", "Our own script averages the atoms' charges, and gives any maximum of the density on a bond between two like atoms of a non-metal or metalloid to those atoms.", "Electrons between the atoms, as in an electride, count as an atom's unless the density has a maximum there."], "structure": {"cell": {"a": 4.871, "c": 16.195}, "sites": [["Ba", "4e", 0, 0, 0.174], ["Mg", "4c", 0, 0.5, 0], ["Al", "4e", 0, 0, 0.4043]], "relaxed_in": "r²SCAN", "starting_structure": "a calculated one from the Alexandria database"}, "values": {"mean_charges_e": {"Ba": 1.03, "Mg": 1.19, "Al": -2.21}, "mean_basin_volumes_Å3": {"Ba": 34.7, "Mg": 11.6, "Al": 49.8}}, "ground_state": {"method": "r²SCAN", "program": "our DFT code", "energy_above_hull_meV_per_atom": 48, "magnetic_order": "none"}, "run_times": {"this_property": ["Our DFT code, r²SCAN single point with Bader charges (6 atoms, 512 k-points): 13 s on 4 vCPUs (AMD EPYC)."]}}